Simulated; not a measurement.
{"defect": "interstitial C", "place": "0.1 Å into the amorphous SiO₂ from interface 1, strained Si₀.₇₅Ge₀.₂₅(001) under SiO₂", "stack": "SiO₂ on strained Si₀.₇₅Ge₀.₂₅(001)", "series": ["interstitial C in a stack of SiO₂ on strained Si₀.₇₅Ge₀.₂₅(001), by its depth at interface 1, strained Si₀.₇₅Ge₀.₂₅(001) under SiO₂"], "model": "The clean cell has 208 atoms and is 10.9 × 10.9 Å in the plane. It repeats 18 Å of Si₀.₇₅Ge₀.₂₅ and 12 Å of amorphous SiO₂, with no vacuum. In the plane the Si₀.₇₅Ge₀.₂₅ has r²SCAN's lattice constant of Si (a = 5.444 Å). The alloy is ordered, but its atoms that bond to the film's anions are all Si, and so are those that bear H. Its band edges are those of a 16-atom cell of another order, which in r²SCAN lay within 0.06 eV (about 10% of the gap) of the mean of six random 64-atom ones. The film is one small, fully bonded network of about 2.2 g/cm³, which stands in for the glass. The channel's atoms with one, two and three bonds to O number 2, 5 and 2 at interface 1, and 2, 5 and 0 at interface 2. The cell has the bonds of a model of SiO₂ on Si(001). That is one of 48 networks that were annealed by switching bonds under a model of springs, with six H atoms on chosen sorts of site. The learned potential PET-MAD relaxed the lowest, and r²SCAN chose among eight for a low energy, a clean gap, a small field in the channel and a usual density. The cell was aged until 47 anneals and pushes with PET-MAD proposed nothing that r²SCAN put 0.01 eV lower. r²SCAN then relaxed its atoms and its period. A real interface has many local structures, and this is only one. The disorder of so small a cell leaves a built-in field of about 0.5 V/nm in the film, in HSE06, which shifts its levels with depth. The alloy's order has two planes of pure Si and two of half Ge in turn, which a trend with depth will follow. The three planes beside interface 2 have no Ge.", "method": "Plane-wave PAW DFT in our DFT code, with waves that fade out about a cutoff of 510 eV and end at 561, the one k-point (¼, ¼, ¼) and 0.01 eV of Gaussian smearing. The meta-GGA r²SCAN and the screened hybrid HSE06 each relaxed all the atoms, at a fixed lattice. The learned potential PET-MAD, which knows no charge, relaxed 76 starts near this site and proposed 16 forms. Rough neutral single points, and then the relaxed states' orbitals, suggested which charges could be stable with the Fermi level between about -1.6 and 2.5 eV on HSE06's scale below. No charge past ±4 was tried, nor past ±2 in a cell that differs from the clean one only by an O atom or an added H. r²SCAN relaxed the likeliest forms, and some that were built by rule, with the charge +2, +1 or 0. In each charge that it held, it also relaxed any new form among the lowest two that another learned potential found from those forms and 32 or more distortions. That search had two rounds, whose starts and forms are counted together, repeats included. The second had more and other distortions, and handed up to twice as many forms to r²SCAN. HSE06 relaxed the lowest of them and further starts, with the charge 0. Each charge's lowest state was then solved again, in every functional, with a free spin and a search for lower electronic states. A charge counts only if it stays at the defect. Its periodic images are removed by this study's own solution of Komsa and Pasquarello's model, with a Gaussian charge and a fitted dipole between layers of calculated permittivity, lined up at the far atoms. As a check, HSE06 relaxed each state again in a cell of twice the area, without that search. A layer's band edges are calculated apart, in the same functional on a k-mesh, and lined up by the potential at its inner atoms. They are the bulk material's, and lack a thin layer's confinement, though a monolayer's are those of the lone sheet. A crystal's have r²SCAN's shift from spin–orbit coupling, which nothing else has, and a glass's lie in the tails of its bands. No energy has vibrations or temperature.", "known_errors": "Against 10 measured levels of dangling bonds at Si and SiC under SiO₂, HSE06 was 0.58 eV off on average (28% of the gap). That failed our check, as it did no better between like cases than predicting no change. On Si its +1/0 levels were on average 0.31 eV too low (28%), and its 0/−1 levels 0.13 eV too high (12%). On SiC those of a C adatom over a second-layer C, which may not be the measured centre, were 2.01 eV too high (62%). Against 46 measured levels of main-group defects in bulk crystals, placed in the middle of such stacks' channels, HSE06 gave a value for 43, and was 0.13 eV off on average (7% of the gap). That missed our marks, but beat predicting no change between like cases. Against 24 measured levels of transition metals placed likewise, HSE06 was 0.18 eV off on average (13% of the gap). That passed our check. Against 9 measured levels in insulators, which are less surely assigned, HSE06 gave a value for 7, and was 0.54 eV off on average (8% of the insulator's calculated gap), mostly too low. That missed our marks, but beat predicting no change between like cases. Against 36 measured valence offsets at insulators, HSE06 was 0.73 eV off on average (36% of their size), mostly too low. That missed our marks, but beat predicting no change between like cases. HSE06's isotropic hyperfine couplings were a median of 22% from 9 measured ones. That missed our marks, but beat predicting no change between like cases. A 4×4 k-mesh moved r²SCAN's formation energies of seven defects by up to 0.03 eV (about 1%) in a stack on Si that is 12 Å wide, and a Si vacancy's by 0.18 eV (about 5%) in one of 11 Å. The search for forms had one round unless the method says two, and it can miss a lower one, above all in a glass. After one round, a harder search put some charge over 0.1 eV lower in r²SCAN in 18 of 70 random defects, by 0.55 eV on average (19% of those formation energies) and up to 1.3. After two, a third round did so in 8 of 50 others, by 0.47 eV on average (23% of those formation energies) and up to 1.0. A state with fewer than two unpaired electrons had our DFT code's light search for lower electronic states, and its standard one lowered none of 180 such states. In 139 defects, VASP's r²SCAN levels on the same structures differed by 0.02 eV on average (0.8% of the first layer's HSE06 gap).", "notes": ["In HSE06's charge 0 one of the stack's own H atoms has left its bond (Si102–H109), which makes another defect. Its energy and levels include that reaction.", "Other charges were tried only in r²SCAN, which gave none that HSE06 took up. This cell can't show a shallow level.", "The defect may have further levels in its own layer's wider gap, since a charge whose orbital lies in the bands of Si₀.₇₅Ge₀.₂₅ can't be kept on it here."], "conventions": "Edges, levels and orbitals count from each functional's own valence edge of Si₀.₇₅Ge₀.₂₅, where that layer comes nearest to the defect. A formation energy has the Fermi level there, and exchanges atoms with graphite. A solid element has its r²SCAN structure, a dense k-mesh, and no spin unless it's Cr, Mn, Fe, Co or Ni. Atoms keep their numbers in the clean stack. The near atoms' places count from the defect's centre, with z across the layers. Each is at its periodic image nearest that, so a bond may cross the cell's edge. An IAO charge is an atom's charge in our DFT code's intrinsic atomic orbitals.", "band_edges_eV": {"HSE06": {"Si₀.₇₅Ge₀.₂₅": {"valence": 0.0, "conduction": 0.91}, "amorphous SiO₂": {"valence": -3.75, "conduction": 3.72}}, "HISS": {"Si₀.₇₅Ge₀.₂₅": {"valence": 0.0, "conduction": 1.17}, "amorphous SiO₂": {"valence": -4.28, "conduction": 4.27}}, "TASK": {"Si₀.₇₅Ge₀.₂₅": {"valence": 0.0, "conduction": 0.84}, "amorphous SiO₂": {"valence": -3.58, "conduction": 4.92}}, "r²SCAN": {"Si₀.₇₅Ge₀.₂₅": {"valence": 0.0, "conduction": 0.57}, "amorphous SiO₂": {"valence": -3.15, "conduction": 3.21}}, "G₀W₀ from HSE06, in the bulk crystal, on HSE06's scale, with no like correction to the defect's levels": {"known_error": "G₀W₀'s edges aren't shown to be better than the hybrids'. It has no vertex terms or vibrations, its gap of Si is 1.41 eV, or 26% over the 1.12 measured at room temperature, and a start from r²SCAN made seven crystals' gaps 6 to 15% narrower.", "Si₀.₇₅Ge₀.₂₅": {"valence": -0.55, "conduction": 0.63}}}, "lowest held charges as the Fermi level rises through the gap of Si₀.₇₅Ge₀.₂₅": {"HSE06": ["0"], "HISS": ["0"], "TASK": ["0"], "r²SCAN": ["0"]}, "charge_states": [{"charge": "0", "formation_energy_eV": {"HSE06": 1.92, "HISS": 1.98, "r²SCAN": 1.72}, "in_HSE06": {"net_spin_moment_mu_B": 0, "atoms": [{"atom": "C209", "bonds_angstrom": {"H109": 1.086, "Si102": 1.718, "Si97": 1.775}, "bond_angles_degrees": [114.9, 116.6, 117.0], "iao_charge": -1.01}, {"atom": "Si97", "bonds_angstrom": {"O107": 1.617, "O197": 1.624, "O108": 1.642, "C209": 1.775}, "bond_angles_degrees": [96.8, 106.4, 110.1, 113.2, 113.2, 115.9], "iao_charge": 1.63, "iao_charge_in_the_clean_stack": 1.44}, {"atom": "Si102", "bonds_angstrom": {"C209": 1.718, "Ge91": 2.315, "Si94": 2.333}, "bond_angles_degrees": [105.4, 119.3, 128.6], "iao_charge": 0.52, "iao_charge_in_the_clean_stack": 0.02}, {"atom": "H109", "bonds_angstrom": {"C209": 1.086}, "iao_charge": 0.21, "iao_charge_in_the_clean_stack": -0.06}], "new_bonds_angstrom": {"Si97–C209": 1.77, "Si102–C209": 1.72, "H109–C209": 1.09}, "broken_bonds_angstrom": {"Si97–Si102": 2.98, "Si102–H109": 2.39}, "largest_move_of_a_host_atom_angstrom": {"within 5 Å": 1.96, "beyond": 0.31}, "included_correction_for_periodic_images_eV": 0.0, "near_atoms_angstrom": {"C209": [0.0, 0.0, 0.0], "H109": [0.55, 0.81, 0.48], "Si102": [-1.07, 0.5, -1.25], "Si97": [0.88, -1.52, -0.25], "O108": [2.46, -1.21, -0.58], "O107": [0.53, -2.23, -1.66], "O197": [0.6, -2.62, 0.91], "O177": [0.63, -0.97, 2.94], "Ge91": [0.02, 2.22, -2.35], "Si138": [0.09, -2.39, 2.42], "O191": [-1.38, 2.96, 1.11], "Si90": [2.9, -0.54, -2.05], "O208": [2.85, 2.16, -0.46], "Si94": [-2.65, -0.77, -2.41], "O152": [-3.38, 0.99, 1.01], "Si99": [1.69, 3.2, -0.96], "Si81": [1.37, 0.61, -3.55]}}, "change of HSE06's formation energy in a cell of twice the area, eV": 0.03, "higher_forms_without_the_electronic_search": {"r²SCAN": [{"eV_higher": 0.85, "net_spin_moment_mu_B": 0, "new_bonds_angstrom": {"Si90–Si97": 2.4, "Si97–C209": 1.78, "Si98–O108": 1.61, "Si102–C209": 1.74, "H109–C209": 1.09}, "broken_bonds_angstrom": {"Si90–Si98": 3.02, "Si97–Si102": 2.96, "Si97–O108": 3.27, "Si102–H109": 2.42}}, {"eV_higher": 1.93, "net_spin_moment_mu_B": 0, "new_bonds_angstrom": {"Si98–C209": 1.91, "Si99–C209": 1.94, "O208–C209": 1.22}, "broken_bonds_angstrom": {"Si98–O208": 2.72, "Si99–O208": 2.71}}, {"eV_higher": 2.41, "net_spin_moment_mu_B": 0, "new_bonds_angstrom": {"Si102–C209": 1.83, "H109–C209": 1.09, "O191–C209": 1.64}, "broken_bonds_angstrom": {"Si102–H109": 2.59}}, {"eV_higher": 2.57, "net_spin_moment_mu_B": 0, "new_bonds_angstrom": {"Si99–C209": 1.92, "Si131–C209": 1.89, "O190–C209": 1.23}, "broken_bonds_angstrom": {"Si99–O190": 2.68, "Si131–O190": 2.64}}, {"eV_higher": 3.29, "net_spin_moment_mu_B": 0, "new_bonds_angstrom": {"Si98–Si99": 2.63, "O208–C209": 1.13}, "broken_bonds_angstrom": {"Si98–O208": 3.72, "Si99–O208": 3.22}}]}}], "agreement_of_the_functionals": {"formation_energies_of_one_sign": "1 of 1"}, "run_times": ["r²SCAN relaxation in our DFT code (208 atoms): 37 s on 16 vCPUs (AMD EPYC).", "search of the defect's forms with the learned potential PET-MAD, 2 runs (209 atoms): 487 to 653 s each on 16 vCPUs (AMD EPYC).", "r²SCAN single point with a search for lower states in our DFT code (208 atoms): 97 s on 16 vCPUs (AMD EPYC).", "r²SCAN rough single points on the proposed forms in our DFT code, 3 runs (209 atoms): 83 to 90 s each on 16 vCPUs (AMD EPYC 9755, Intel Xeon 6975P-C).", "r²SCAN relaxation in our DFT code, 16 runs (208 to 209 atoms): 12 to 21 s each on one H100.", "relaxations with a learned potential, and not DFT, 2 runs (209 atoms): 6 to 11 s each on one shared H100.", "r²SCAN single point with a search for lower states in our DFT code (209 atoms): 16 s on one H100.", "HSE06 relaxation in our DFT code (208 atoms): 221 s on 16 vCPUs (AMD EPYC).", "HSE06 single point with a search for lower states in our DFT code, 2 runs (208 to 209 atoms): 31 to 34 s each on one H100.", "HSE06 relaxation in our DFT code, 2 runs (209 to 417 atoms): 15 to 33 s each on one H100.", "HISS single point with a search for lower states in our DFT code (209 atoms): 48 s on one H100.", "HISS single point with a search for lower states in our DFT code (208 atoms): 58 s on one H200.", "TASK single point with a search for lower states in our DFT code (209 atoms): 15 s on one H100.", "TASK single point with a search for lower states in our DFT code (208 atoms): 91 s on 16 vCPUs (AMD EPYC).", "HSE06 relaxation in our DFT code (416 atoms): 40 s on one H200."]}